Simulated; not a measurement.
{"formula": "GeSe", "space_group": "Pnma", "property": "a dopant's or impurity's charge states, levels and formation energy", "of": {"defect": "Pb on Ge's site"}, "series": ["Guests on Ge's site in GeSe (Pnma)", "Pb on Ge's site in different crystals"], "results": {"r²SCAN+rVV10": {"method": {"name": "r²SCAN+rVV10 supercell at one k-point, searched from several starting structures in PBEsol, corrected for its size, and set against HSE06's band edges, with the energies of the states that are stable or nearly so from a larger supercell of 96 atoms at four k-points", "program": "VASP 6.6.1 for the supercells and the alignment of the band edges, and our DFT code for the host's permittivities, gap in HSE06 and competing phases, with our own scripts for the search, the relaxations and the size correction", "known_error": "As it's run here, against 16 measured levels of s and p elements on a site (12 in Si or Ge), this method was 0.09 eV off on average, or 7% of the gap (34% at worst), where guessing mid-gap is 31% off. That passed our mark. It gave no value for 2 more. The tests of the method as it's run here weren't blind: the calculation, and our rules for which values count, were refined after results on those cases had been seen, though nothing was fitted to them. Formation energies were checked only for 8 interstitial 3d metals in Si, and were 0.43 eV (16%) from measured ones on average, and mostly too low.", "formation_energies": "They are VASP's, all shifted by under 0.01 eV, which is our DFT code's difference from it on single points at a charge of 0, each with its own elements. That is because VASP's PAW files here are lighter."}, "values": {"host_band_gap_in_HSE06_eV": 1.36, "stable_charges": [0], "transition_levels": [], "formation_energy_with_fermi_level_at_valence_band_top_eV": {"0": 0.21}, "formation_energy_with_fermi_level_in_mid_gap_eV": 0.21, "growth_for_these_energies": {"favours_the_defect": "most", "chemical_potentials_from_elements_at_0_K_eV": {"Pb": -0.95, "Ge": 0.0}, "in_equilibrium_with": ["the phases into which the crystal would decompose, in its place", "elemental Ge", "solid GeSe₂ from the Materials Project", "solid Pb₂Ge₂Se₅ (structure by analogy)"]}}, "bader_charges": {"method": "Bader's partition of r²SCAN+rVV10's density in our DFT code, on VASP's structures and spins, in units of e. They are usually much smaller than formal charges.", "by_the_cell's_charge": {"0": {"guest": 0.9, "atom_that_it_replaces": 0.69, "nearest_neighbours": [{"element": "Ge", "count": 2, "mean_charge": 0.65, "in_the_perfect_crystal": 0.69}, {"element": "Se", "count": 6, "mean_charge": -0.72, "in_the_perfect_crystal": -0.69}]}}}, "second_code": {"method": "Our DFT code repeated the stable states in r²SCAN+rVV10 as single points on VASP's structures and spins, with its own PAW files and its own energies of the elements. It then searched each for a lower electronic state, with the spin free and the atoms held. The structures, the band edges, any change in a larger supercell and any hydrogen-like estimate are taken from the first calculation, so those aren't checked.", "formation_energy_from_the_elements_in_mid_gap": {"VASP_eV": -0.74, "dft_eV": -0.74, "difference_as_percent": 0.3}, "search_by_charge": {"0": "It found no state more than 0.05 eV lower."}}}, "HSE06": {"method": {"name": "HSE06 supercell at one k-point, with the atoms relaxed from where r²SCAN+rVV10 left them after a search in PBEsol, and corrected for its size, with r²SCAN+rVV10's changes of energy in a larger supercell of 96 atoms at four k-points", "program": "Our DFT code, after the semilocal runs in VASP 6.6.1, with our own scripts for the search, the relaxations and the size correction", "known_error": "As it's run here, against 18 measured levels of s and p elements on a site (13 in Si or Ge), this method was 0.08 eV off on average, or 9% of the gap (36% at worst), and mostly too high, where guessing mid-gap is 32% off. That passed our mark. The tests of the method as it's run here weren't blind: the calculation, and our rules for which values count, were refined after results on those cases had been seen, though nothing was fitted to them."}, "values": {"host_band_gap_eV": 1.37, "stable_charges": [0], "transition_levels": []}}, "DD-RSH-CAM": {"method": {"name": "DD-RSH-CAM supercell at one k-point, with the atoms relaxed from where r²SCAN+rVV10 left them after a search in PBEsol, and corrected for its size, with r²SCAN+rVV10's changes of energy in a larger supercell of 96 atoms at four k-points", "program": "Our DFT code, after the semilocal runs in VASP 6.6.1, with our own scripts for the search, the relaxations and the size correction", "known_error": "As it's run here, against 16 measured levels of s and p elements on a site (13 in Si or Ge), this method was 0.10 eV off on average, or 10% of the gap (42% at worst), and mostly too high, where guessing mid-gap is 31% off. That passed our mark. It gave no value for 2 more. The tests of the method as it's run here weren't blind: the calculation, and our rules for which values count, were refined after results on those cases had been seen, though nothing was fitted to them."}, "values": {"host_band_gap_eV": 1.31, "stable_charges": [0], "transition_levels": []}}}, "formation_energy_from_the_elements_in_mid_gap": {"about": "The guest comes from its element at 0 K, and any atom that it replaces returns to its own, so no compound limits their chemical potentials. The Fermi level is in the middle of HSE06's gap, and each method has its own lowest charge there. The elements have r²SCAN's structures and magnetic orders in each method, but for weak moments and moves worth under 0.05 eV, and any change that r²SCAN found in a larger supercell is added in each. Unless it's noted otherwise, the r²SCAN and rev-vdW-DF2 values are VASP's, shifted by our DFT code's difference from it on single points in r²SCAN. The HSE06 value comes from the same code and supercells as its levels, with no dispersion forces. The rev-vdW-DF2 value comes from single points in VASP on r²SCAN's structures and spins, at each charge within 0.5 eV of the lowest in r²SCAN. HSE06's and rev-vdW-DF2's formation energies haven't been checked against measurements.", "r²SCAN+rVV10": {"program": "VASP, shifted towards our DFT code", "charge": 0, "energy_eV": -0.74}, "HSE06": {"program": "our DFT code", "charge": 0, "energy_eV": -0.58, "by_charge_with_fermi_level_at_valence_band_top_eV": {"0": -0.58}}, "rev-vdW-DF2": {"program": "VASP, shifted towards our DFT code", "charge": 0, "energy_eV": -0.34}, "agreement": {"on_the_sign": "they agree", "spread_eV": 0.4, "spread_as_percent_of_the_mean_size": 72}}, "explaining_quantities": {"about": "These are for the first supercell, and the charges that came out stable, except those whose energy is only an estimate. Each functional relaxes from the last one's structure, and stops once it's predicted to gain under 8 meV more (16 in r²SCAN, after its first step), so distances may be a few hundredths of an Å off its own minimum, or still the last one's. One k-point can split bonds that should be equal, by as much as 6% for a soft centre in a narrow gap, and so a splitting of that size doesn't show a real distortion. A guest's move off its site may be false too. Orbitals are Kohn–Sham ones at the supercell's one k-point, which misses the band edges, and count from that functional's own valence-band top with no correction for the cell's charge, so they aren't transition levels. The nearest atoms needn't all be bonded.", "host_band_edges_on_r²SCAN+rVV10's_structure_with_the_mean_potentials_aligned": {"r²SCAN+rVV10": {"valence_band_top_eV": 0.0, "conduction_band_bottom_eV": 1.02}, "HSE06": {"valence_band_top_eV": -0.15, "conduction_band_bottom_eV": 1.21}}, "host_static_permittivity_in_r²SCAN_principal_values": [16.9, 17.6, 22.3], "r²SCAN+rVV10": {"moments_and_shares": "within VASP's atomic spheres", "nearest_atoms_of_the_replaced_atom_Å": {"Se": [2.54, 2.55, 2.56]}, "by_charge": {"0": {"nearest_atoms_Å": {"Se": [2.86, 2.87, 3.37, 3.4, 3.4], "Ge": [3.25, 3.29]}, "guest_off_its_site_Å": 0.31, "largest_move_of_a_host_atom_Å": 0.17, "the_cell's_moment_μB": 0, "highest_filled_orbital": {"eV": -0.14, "percent_on_the_guest": 0}, "lowest_empty_orbital": {"eV": 1.39, "percent_on_the_guest": 5}}}}, "HSE06": {"moments_and_shares": "Hirshfeld's and Voronoi's, in our DFT code", "nearest_atoms_of_the_replaced_atom_Å": {"Se": [2.53, 2.55, 2.56]}, "by_charge": {"0": {"nearest_atoms_Å": {"Se": [2.85, 2.87, 3.4, 3.4, 3.42], "Ge": [3.29, 3.32]}, "guest_off_its_site_Å": 0.3, "largest_move_of_a_host_atom_Å": 0.17, "the_cell's_moment_μB": 0, "highest_filled_orbital": {"eV": -0.14, "percent_on_the_guest": 1}, "lowest_empty_orbital": {"eV": 1.74, "percent_on_the_guest": 4}}}}, "DD-RSH-CAM": {"moments_and_shares": "Hirshfeld's and Voronoi's, in our DFT code", "nearest_atoms_of_the_replaced_atom_Å": {"Se": [2.54, 2.56, 2.56]}, "by_charge": {"0": {"nearest_atoms_Å": {"Se": [2.86, 2.88, 3.39, 3.4, 3.41], "Ge": [3.28, 3.3]}, "guest_off_its_site_Å": 0.3, "largest_move_of_a_host_atom_Å": 0.17, "the_cell's_moment_μB": 0, "highest_filled_orbital": {"eV": -0.13, "percent_on_the_guest": 1}, "lowest_empty_orbital": {"eV": 1.68, "percent_on_the_guest": 3}}}}}, "structure": {"host": {"relaxed_in": "r²SCAN+rVV10", "relaxed_by": "our DFT code", "cell": {"a": 10.967, "b": 3.797, "c": 4.549}, "sites": [["Ge", "4c", 0.1245, 0.25, 0.1161], ["Se", "4c", 0.3517, 0.25, 0.9891]], "starting_structure": "a measured one from the Crystallography Open Database"}, "defect_in_r²SCAN+rVV10": {"supercell_vectors_Å": [[0.0, -3.797, -9.098], [0.0, -11.391, 0.0], [-10.967, 0.0, -4.549]], "the_16_nearest_atoms_from_the_guest_by_charge_Å": {"0": [["Se", 0.6, -2.01, 1.91], ["Se", 0.61, 2.01, 1.94], ["Se", 2.83, 0.02, -0.45], ["Ge", -2.5, 1.88, -0.89], ["Ge", -2.48, -1.96, -0.91], ["Se", 0.69, 1.89, -2.71], ["Se", -2.74, -0.04, 2.01], ["Se", 0.66, -1.9, -2.75], ["Se", -2.79, -0.04, -2.57], ["Ge", 0.31, 3.81, 0.21], ["Ge", 0.29, -3.83, 0.2], ["Ge", 3.15, -1.87, -2.1], ["Ge", 3.17, 1.92, -2.09], ["Ge", 3.07, -1.89, 2.43], ["Ge", 3.09, 1.93, 2.44], ["Ge", 0.35, 0.0, -4.43]]}}}, "notes": {"on all the methods": ["Charges from +2 to −2 were calculated, in a supercell of 48 atoms whose images lie 9.9 Å apart. There, at one mean-value k-point, away from Γ, VASP relaxed 23 defect structures with PBEsol, and then, with r²SCAN+rVV10, the best at each charge that the defect held. A relaxation stops, often at its first step in the second functional, once it is predicted to gain under 4 meV more in the first or 8 meV in the second (16 after its first step), and that gain is counted. One that runs out of steps may have up to 50 meV left. The size correction (after Kumagai and Oba) uses a static permittivity of 17 to 22 by axis. Of the structures in PBEsol, 4 began from random distortions, at a charge of 0. Where PBEsol left other forms near the best there, the lowest few were relaxed in r²SCAN+rVV10 too. That stage found no clearly lower state that is counted.", "Spin–orbit coupling is left out, and could move a level in the 6p shell of Pb by half an eV or more, though hardly one in its 6s shell.", "An electron that might trap itself beside it wasn't sought.", "Only the nearest neighbours are listed, so longer bonds may be left out.", "Every value leaves out spin–orbit coupling, which in r²SCAN+rVV10 narrows the host's gap by 0.02 eV (2%).", "The host was relaxed with its symmetry kept. On a coarser k-mesh that both codes took, VASP's gap with the supercell's PAW files differs from our DFT code's in HSE06 by −0.004 eV (−0.3%), and in DD-RSH-CAM by +0.037 eV (+2.8%).", "DD-RSH-CAM's share of exact exchange comes from the electronic permittivity in r²SCAN, and wasn't made self-consistent. Fitted to the screening in the random-phase approximation on r²SCAN's bands, its inverse range is 1.23 Å⁻¹.", "The search can still miss a lower structure. In 91 settled defects of a random sample, twelve further random starting structures at each charge that they held lowered the least energy at some Fermi level by over 0.1 eV in 11, in r²SCAN's first supercell. The median of those falls was 0.4 eV (17% of the gap), and the largest 1.9 eV. Counting unstable charges too, 27 of 424 states fell by over 0.1 eV. This record's values include no such further random structures.", "To scale any error here, 0.1 eV is 7.4% of this crystal's gap in HSE06. The tests and other runs of ours that the methods' notes cite mostly used earlier builds of the programs."], "on r²SCAN+rVV10": ["Aligned by the mean electrostatic potential, HSE06's valence-band top lies 0.15 eV below r²SCAN+rVV10's, and its conduction-band bottom 0.19 eV above r²SCAN+rVV10's, whose gap is 1.02 eV with the supercell's settings. Unless it is said below, a deep level stays put while those edges move, so its depth changes by that edge's shift.", "With r²SCAN+rVV10, VASP also relaxed the states that are stable or nearly so in a larger supercell, of 96 atoms whose images lie 14.2 Å apart, and corrected them likewise. That changed their energies by −0.05 eV at 0. In that cell they and the perfect crystal were last relaxed with four k-points in place of one, which by itself changed their energies by up to 0.01 eV. The results include those changes, while the structures are the first cell's. Any other charge takes the change of the nearest one that was repeated. Counting from the valence-band top, the first cell alone gave no level in the gap.", "The defect is neutral at every Fermi level, with no level in the gap.", "These energies put the crystal 12 meV per atom above its competing phases of other formulas, which is within the functional's error, so it is taken as level with them, which narrows the chemical potentials' range or fixes them.", "The chemical potentials rest on energies at 0 K in r²SCAN+rVV10, by our DFT code, of the elements, the host and any competing phases, each relaxed within its symmetry and searched for lower magnetic states in small cells. Those phases were picked from lists of known and predicted crystals by earlier calculations and learned potentials' estimates, so one may have been missed. Unmeasured cells that seem to be only the host with a little of the guest weren't counted.", "The potentials depend on a compound of which our lists have no measured structure. If it isn't really so stable, the defect would usually cost less."], "on HSE06": ["Our DFT code then relaxed the perfect cell and one of the defect's structures in HSE06, on the same lattice but without dispersion forces. The perfect cell's atoms moved by up to 0.01 Å, which gained 0.01 eV, and the defect's structures were given the same moves beforehand. The valence-band top and the gap of 1.37 eV are HSE06's by our DFT code for the crystal's own cell, whose atoms were relaxed likewise, but on a k-mesh and with its symmetry kept. That widened the gap by 0.01 eV.", "At each structure's end our DFT code searched for a lower electronic state, with the net spin free. The atoms were held in that search, so it can miss a state that is lower only once they have moved. For the states that count it found none more than 0.03 eV lower.", "With r²SCAN+rVV10, VASP also relaxed the states that are stable or nearly so in a larger supercell, of 96 atoms whose images lie 14.2 Å apart, and corrected them likewise. That changed their energies by −0.05 eV at 0. In that cell they and the perfect crystal were last relaxed with four k-points in place of one, which by itself changed their energies by up to 0.01 eV. HSE06 wasn't run in that cell, and its energies at those charges are given the same changes. Any other charge takes the change of the nearest one that was repeated.", "The defect is neutral at every Fermi level, with no level found in the gap. No positive state was found to be stable in the gap. No negative state was found to be stable in the gap.", "Counting from the valence-band top, the study from r²SCAN+rVV10's energies, in HSE06's gap of 1.36 eV on r²SCAN's structure, has no level in the gap.", "The defect's own relaxation in HSE06 gained 0.02 eV at 0."], "on DD-RSH-CAM": ["Our DFT code then relaxed the perfect cell and one of the defect's structures in DD-RSH-CAM, on the same lattice but without dispersion forces. The perfect cell's atoms moved by up to 0.01 Å, which gained 0.00 eV, and the defect's structures were given the same moves beforehand. The valence-band top and the gap of 1.31 eV are DD-RSH-CAM's by our DFT code for the crystal's own cell, whose atoms were relaxed likewise, but on a k-mesh and with its symmetry kept. That hardly changed the gap. DD-RSH-CAM's share of exact exchange falls from 100% at short range to 8% at long range, which is the inverse of the crystal's electronic permittivity, and is half way between at 0.4 Å.", "At each structure's end our DFT code searched for a lower electronic state, with the net spin free. The atoms were held in that search, so it can miss a state that is lower only once they have moved. For the states that count it found none more than 0.03 eV lower.", "With r²SCAN+rVV10, VASP also relaxed the states that are stable or nearly so in a larger supercell, of 96 atoms whose images lie 14.2 Å apart, and corrected them likewise. That changed their energies by −0.05 eV at 0. In that cell they and the perfect crystal were last relaxed with four k-points in place of one, which by itself changed their energies by up to 0.01 eV. DD-RSH-CAM wasn't run in that cell, and its energies at those charges are given the same changes. Any other charge takes the change of the nearest one that was repeated.", "The defect is neutral at every Fermi level, with no level found in the gap. No positive state was found to be stable in the gap. No negative state was found to be stable in the gap.", "Counting from the valence-band top, the study from r²SCAN+rVV10's energies, in HSE06's gap of 1.4 eV, has no level in the gap.", "The defect's own relaxation in DD-RSH-CAM gained 0.02 eV at 0."]}, "run_times": ["HSE06 single point, with a search for lower states, in our DFT code (48 atoms): 141 s on 8 vCPUs (AMD EPYC).", "HSE06 relaxation, with a search for lower states, in our DFT code, 2 runs (48 atoms): 84 to 550 s each on 8 vCPUs (AMD EPYC, Intel Xeon).", "HSE06 band edges of the host in our DFT code (8 atoms): 8 s on 16 vCPUs (AMD EPYC).", "HSE06 relaxation of the host's own cell in our DFT code (8 atoms): 38 s on 8 vCPUs (Intel Xeon).", "HSE06 band edges of the host in our DFT code (8 atoms): 20 s on 8 vCPUs (AMD EPYC).", "DD-RSH-CAM single point, with a search for lower states, in our DFT code (48 atoms): 209 s on 8 vCPUs (AMD EPYC).", "DD-RSH-CAM relaxation, with a search for lower states, in our DFT code, 2 runs (48 atoms): 121 to 327 s each on 8 vCPUs (AMD EPYC).", "DD-RSH-CAM band edges of the host in our DFT code (8 atoms): 10 s on 16 vCPUs (AMD EPYC).", "DD-RSH-CAM relaxation of the host's own cell in our DFT code (8 atoms): 96 s on 8 vCPUs (Intel Xeon).", "DD-RSH-CAM band edges of the host in our DFT code (8 atoms): 53 s on 8 vCPUs (Intel Xeon).", "HSE06 single point of a reference in our DFT code, 2 runs (1 to 2 atoms): 15 to 16 s each on 8 vCPUs (AMD EPYC).", "r²SCAN+rVV10 single point, with a search for lower states, in our DFT code, 2 runs (48 atoms): 36 to 159 s each on 8 vCPUs (AMD EPYC, Intel Xeon).", "r²SCAN+rVV10 single point of a reference in our DFT code, 2 runs (1 to 2 atoms): 3 to 4 s each on 8 vCPUs (AMD EPYC)."]}